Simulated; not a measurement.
{"formula": "KAcSiS4", "space_group": "P2_1/m", "property": "band gap", "method": {"name": "HSE06, without phonons or spin–orbit coupling, but for the values that name the coupling", "program": "dft", "known_error": "In our tests on 150 semiconductors to which it gave 1 to 4 eV, HSE06 missed the measured gap by 0.3 eV on average, and was up to about 1 eV too narrow in ionic ones."}, "notes": ["The change that spin–orbit coupling makes to the gap is from HSE06 made self-consistent with it.", "Coordinates of k are in the reciprocal axes of the conventional cell."], "values": {"band_gap_eV": 3.84, "gap_type": "indirect, but nearly direct", "valence_top_at": "Γ", "conduction_bottom_at": "zone-boundary point k = (0.5, 0, 0)", "least_direct_gap_eV": 3.86, "least_direct_gap_at": "zone-boundary point k = (0.5, 0, 0)", "band_gap_with_spin_orbit_eV": 3.84, "least_direct_gap_with_spin_orbit_eV": 3.86}, "structure": {"cell": {"a": 6.686, "b": 6.636, "c": 8.691, "beta": 107.13}, "sites": [["K", "2e", 0.2169, 0.25, 0.4315], ["Ac", "2e", 0.2669, 0.25, 0.9488], ["Si", "2e", 0.7047, 0.25, 0.8003], ["S", "2e", 0.8723, 0.25, 0.0536], ["S", "2e", 0.9028, 0.25, 0.653], ["S", "4f", 0.4993, 0.0016, 0.2411]], "relaxed_in": "r²SCAN+rVV10", "starting_structure": "a calculated one from the Alexandria database"}, "ground_state": {"method": "r²SCAN+rVV10", "program": "dft", "energy_above_hull_meV_per_atom": 0, "band_gap_eV": 3.27, "band_gap_with_spin_orbit_eV": 3.26, "magnetic_order": "none"}, "run_times": {"this_property": ["HSE06 single point with band energies, 2 runs (14 atoms): 9 s (12 k-points, bands at 1 k-point) and 19 s (18 k-points, bands at 7 k-points) on 16 vCPUs (AMD EPYC).", "HSE06+SOC single point with band energies (14 atoms, 12 k-points, bands at 1 k-point): 6.2 min on 32 vCPUs (Intel Xeon).", "Together these used 3.4 vCPU-hours."]}}